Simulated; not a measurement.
{"formula": "Y2ReO5", "space_group": "I4/m", "property": "Bader charges", "method": {"name": "r²SCAN, with Bader's analysis of the density", "program": "our DFT code", "known_error": "In our tests on over 100 crystals, our DFT code's and VASP's mean charges of an element differed by 0.01 e in the median, and by about 0.3 e at most, in perchlorates, where our DFT code's match a calculation with all the electrons."}, "notes": ["Sites are numbered by element in the order of the structure's list, and are given only where an element's atoms differ by 0.05 e or more.", "A Bader charge is not an oxidation state: in a salt it's usually smaller, and in an alloy it also counts how the atoms share the space.", "Our own script averages the atoms' charges, and gives any maximum of the density on a bond between two like atoms of a non-metal or metalloid to those atoms.", "The values leave out spin–orbit coupling.", "The remaining notes are on the crystal's structure and ground state.", "The gap in r²SCAN is typically 20 to 30% too narrow, by our tests.", "With spin–orbit coupling a gap in r²SCAN is usually too narrow, so it needn't be nearer the real one than the gap without."], "caution": "The crystal's structure or ground state is in some doubt; see the notes after the results.", "values": {"mean_charges_e": {"Y": 2.29, "Re": 1.95, "O": -1.3}, "charges_of_unlike_sites_e": {"O1": -1.43, "O2": -1.27}, "mean_basin_volumes_Å3": {"Y": 12.3, "Re": 12.6, "O": 13.5}}, "structure": {"cell": {"a": 8.573, "c": 5.699}, "sites": [["Y", "8h", 0.1023, 0.3218, 0], ["Re", "4e", 0, 0, 0.306], ["O", "4d", 0, 0.5, 0.25], ["O", "16i", 0.0991, 0.8051, 0.2397]], "relaxed_in": "r²SCAN", "starting_structure": "a calculated one from the Open Quantum Materials Database"}, "ground_state": {"method": "r²SCAN", "program": "our DFT code", "energy_above_hull_meV_per_atom": 13, "magnetic_order": "none"}, "notes_on_the_results": {"notes": ["The remaining notes are on the crystal's structure and ground state.", "Another structure of this formula, one from the Materials Project in space group P4/n, lies 9 meV per atom below the crystal."]}, "run_times": {"this_property": ["Our DFT code, r²SCAN single point with Bader charges (16 atoms, 180 k-points): 19 s on 4 vCPUs (AMD EPYC)."]}}